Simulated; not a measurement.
{"formula": "BaWF6", "space_group": "C2/m", "property": "lattice thermal conductivity", "of": {"temperature_K": 300}, "method": {"name": "harmonic phonons by finite displacements in r²SCAN+U", "program": "Our DFT code for the forces and phonopy 4.13 for the interpolation, with our own scripts for the force constants and sums", "known_error": "In our tests of r²SCAN, 11 of 136 crystals with a measured structure had an imaginary mode, and in 7 crystals whose lowest mode was at 20i to 73i cm⁻¹, VASP's lay within 9 cm⁻¹ of it."}, "notes": ["The values leave out spin–orbit coupling.", "The remaining notes are on the crystal's structure and ground state.", "The gap in r²SCAN+U may be too narrow, but a U on Mo or W can also open a gap in a crystal that is really a metal.", "The magnetic orders were compared without spin–orbit coupling, which is strong on W, and can change which is lowest.", "r²SCAN+U can choose the wrong magnetic order, or give one to a crystal that really has none.", "With a U, an order of the d orbitals can distort a crystal far more than it really does."], "caution": "Some of these results are doubtful; see the notes after them.", "structure": {"cell": {"a": 6.744, "b": 7.621, "c": 4.789, "beta": 101.02}, "sites": [["Ba", "2a", 0, 0, 0], ["W", "2d", 0, 0.5, 0.5], ["F", "4i", 0.2111, 0, 0.5643], ["F", "8j", 0.1077, 0.3231, 0.7836]], "relaxed_in": "r²SCAN+U (U = 3 eV on W)", "starting_structure": "a calculated one, made by putting other elements into a structure from the Materials Project or the Crystallography Open Database and relaxing it with the learned potential PET-OMat"}, "values": {"conductivity_W_per_m_K": null}, "ground_state": {"method": "r²SCAN+U", "program": "our DFT code", "energy_above_hull_meV_per_atom": 0, "magnetic_order": "ferromagnetic", "kind_of_order_is_decided_in_this_method": false}, "notes_on_the_results": {"notes": ["No conductivity was calculated, since the Boltzmann equation needs every phonon to be real.", "There are imaginary modes at 1 of the 6 wavevectors that were calculated. The lowest calculated mode is 53i cm⁻¹ at Γ. It has 100% of its kinetic energy on F. F moves furthest. So the crystal would distort at 0 K, unless zero-point motion prevents it. Heat can make such a structure stable, which harmonic phonons can't show.", "Its d or f orbitals are ordered, and how its modes split depends on which of their states the search found.", "The remaining notes are on the crystal's structure and ground state.", "The crystal's relaxation began in space group R-3m with 8 atoms in the primitive cell, and didn't keep that symmetry.", "Learned potentials relaxed some other structures of this formula and put them higher, and DFT didn't calculate them, so one may still be lower.", "The lowest calculated mixture of competing phases rests on the fitted energy of W, with which that metal's compounds are usually off by 0.1 eV for each of its atoms, and seldom by over 0.3. Alloys and other metal-rich compounds of W are left out in r²SCAN+U, and one of them might lower the mixture.", "The magnetic order is undecided, since the lowest states are too close to rank with confidence.", "The gap depends on the order: in r²SCAN+U and on the same k-points, another state, with opposed spins and no net moment, has a gap that is 0.05 eV wider."]}, "run_times": {"this_property": ["Our DFT code, r²SCAN+U single point (8 atoms, 192 k-points, spin-polarised): 30 s on 4 vCPUs (AMD EPYC).", "Our DFT code, r²SCAN+U single point, 68 runs (spin-polarised): from 14 s (8 atoms, 192 k-points) to 38 s (16 atoms, 96 k-points) on 16 vCPUs (AMD EPYC), summing to 30 min.", "Our DFT code, PBEsol+U single point, 4 runs (8 atoms, spin-polarised): from 7 s to 12 s (both of those: 75 k-points) on 4 vCPUs (AMD EPYC), summing to 34 s.", "Our DFT code, PBEsol+U search for the lowest filling of the orbitals, 2 runs (8 atoms, 3×3×3 k-mesh, spin-polarised, light settings): 5 to 15 s each on 4 vCPUs (AMD EPYC).", "Our DFT code, PBEsol+U relaxation (8 atoms, 75 k-points, spin-polarised, 9 steps): 29 s on 4 vCPUs (AMD EPYC).", "Our DFT code, PBEsol+U relaxation (8 atoms, 360 k-points, spin-polarised, 2 steps): 12 s on 16 vCPUs (AMD EPYC).", "Our DFT code, PBEsol+U single point with band energies, 2 runs (8 atoms, 360 k-points, spin-polarised): 9 s (bands at 74 k-points) and 12 s (bands at 147 k-points) on 16 vCPUs (AMD EPYC).", "Our DFT code, PBEsol+U single point with band energies (8 atoms, 360 k-points, bands at 15 k-points, spin-polarised): 20 s on 4 vCPUs (AMD EPYC).", "Our DFT code, PBEsol+U DFPT permittivity and Born charges with their ground state (8 atoms, 75 k-points, further k-points of its own for the field's response, spin-polarised): 24 s on 16 vCPUs (AMD EPYC).", "phonopy, phonon spectrum and thermal properties from given force constants (8 atoms): 3 s on 4 vCPUs (Intel Xeon).", "phonopy, phonon density of states from given force constants (8 atoms): 2 s on 4 vCPUs (Intel Xeon).", "Together these used 8.5 vCPU-hours."]}}